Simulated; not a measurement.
{"material": "amorphous SiO₂/largely crystalline HfO₂ with an oxide layer of 75% Zr and 25% Ca", "family": "dipole layers between amorphous silica and largely crystalline hafnia", "design": {"dopant": "Zr", "codopant": "Ca", "share": 25}, "added_cations_1e14_per_cm2": {"Ca": 1.81, "Zr": 5.44}, "method": "Learned potentials made this structure. NEP89 quenched the two films, and PET-MAD relaxed them, and then, with every mass set to 25 u, melted the middle of the stack at 5000 K, held it at 3200 K for 4.5 ps, cooled it to 1400 K in 9 ps and then to 100 K, and relaxed it. r²SCAN at 500 eV (PAW, Γ point, dipole correction) then relaxed it for up to 12 steps, towards 0.12 eV/Å. Atoms tagged 0 stayed where the potentials put them, and those tagged 2 moved as one body. The undoped stacks' and crystalline oxides' values were calculated beforehand in the DFT code, with the same PAW files. A threshold shift is the vacuum step of a blank, which is the same stack with a layer of HfO₂, less this stack's.", "check_against_measurements": "This method missed its check: for six elements, differences between mean shifts were 0.32 V off, where 0.25 was allowed and predicting no change gives 0.44. That supports a large change's direction, and not its size. The other quantities are unchecked. No measured shift was compared for Ca. No measured shift was compared for Zr.", "limits": "There is no silicon channel, gate metal or fixed charge, and the layer was put at the interface by hand. The potentials have no explicit long-range electrostatics. PET-MAD's energies favour large dipoles more than r²SCAN's do, so it probably exaggerates differences between layers. The slab's free faces can set its gap. The melt's height is fixed by an assumed volume for each oxide, which the added thickness mostly repeats.", "note": "This is one small glass. Its step scatters from glass to glass by 0.6 to 1.2 V, depending on the layer, so only the mean of many is a prediction. A state's shares are as the DFT code divides it among the atoms, and another division would give other shares.", "zero_of_the_shifts": "The blank only adds HfO₂ to HfO₂, which should shift nothing, yet its vacuum step lies 0.26 ± 0.05 V from that of the stack with no layer, for an unknown cause. So the zero of these shifts is unsure by about that much, and those from the blank were mostly more negative than the measured ones.", "threshold_shift_of_all_cells_V": {"mean": -0.308, "standard_error": 0.065, "cells": 126, "mean_from_the_stack_with_no_layer": -0.053}, "r2SCAN": {"vacuum_step_hafnia_less_silica_eV": -1.606, "slab_gap_eV": 4.151, "highest_filled_state_shares": {"Si": 0.03, "O": 0.95, "Hf": 0.01, "Zr": 0.01, "Ca": 0.01}, "lowest_empty_state_shares": {"Si": 0.02, "O": 0.43, "Hf": 0.07, "Zr": 0.46, "Ca": 0.02}, "threshold_shift_V": -0.369, "largest_force_left_eV_per_angstrom": 0.052, "dopants": {"Ca": {"effective_coordination_number": 5.55, "oxygen_bond_angstrom": 2.369, "share_of_its_oxygens_on_Si": 0.54, "share_of_its_oxygens_on_Hf": 0.31}, "Zr": {"effective_coordination_number": 5.25, "oxygen_bond_angstrom": 2.071, "share_of_its_oxygens_on_Si": 0.38, "share_of_its_oxygens_on_Hf": 0.5}}, "Si_O_Si_bridges": 44, "oxygens_on_one_Si": 9, "O_O_bonds": 0}, "structure_from_the_learned_potentials": {"cell_angstrom": [10.5, 10.5, 29.0], "elements": "Si Si O O O Si O Si Si O O Si O O Si O O O O O O Si O O Si Si Si Si O O O Si O O O O Si O Si O O O O O Si O O O Si O O Si O Si O O Si O O O Si O Si O O O O O Si O Si O O O O Hf O Hf O Hf O O Hf O Hf Hf O O Hf O O O Hf O Hf O Hf O O O Hf O Hf O Hf Hf O Hf O O O O O O O O O O O O Hf O O O O Hf Hf O O Hf O O O Hf Hf Hf O Hf O O Hf O O O O O O Zr O O Zr Ca O Zr O Ca O O Zr O Zr O O O Zr O", "tags": "0110110001000111101101101011110110011101111111001001001110100000110001002121111122221222211212122111112211122121112121212212121212222122211122111111111111111111111111", "positions_angstrom": [[5.265, 9.789, 6.205], [7.464, 5.833, 9.212], [9.652, 7.171, 12.278], [4.364, 3.748, 6.61], [8.548, 5.377, 10.352], [0.686, 6.595, 12.314], [2.082, 4.79, 7.26], [4.171, 7.804, 8.218], [0.012, 1.104, 6.932], [7.031, 8.115, 11.734], [4.382, 6.175, 7.938], [0.307, 8.926, 5.94], [2.952, 1.602, 7.415], [9.144, 1.427, 12.702], [8.671, 8.208, 11.447], [7.985, 5.07, 17.986], [5.455, 1.976, 19.691], [5.263, 8.869, 7.582], [9.938, 3.315, 11.117], [9.088, 9.537, 12.282], [6.665, 4.502, 8.73], [5.455, 7.595, 10.961], [1.804, 2.937, 9.139], [0.81, 10.486, 6.044], [3.158, 8.544, 12.745], [8.231, 9.89, 6.177], [9.099, 0.026, 13.542], [4.404, 4.814, 11.839], [6.058, 1.252, 13.108], [3.626, 7.955, 14.184], [0.596, 0.721, 8.43], [9.083, 3.671, 14.976], [0.904, 5.835, 13.759], [3.448, 6.298, 5.569], [4.139, 8.991, 5.279], [4.953, 6.308, 11.905], [2.598, 0.94, 11.714], [6.399, 2.586, 10.818], [2.056, 1.378, 8.748], [4.631, 8.727, 11.998], [9.112, 8.245, 9.855], [7.796, 10.349, 14.508], [6.392, 6.849, 9.791], [7.701, 3.01, 14.573], [10.025, 4.714, 10.297], [3.93, 1.83, 11.848], [1.498, 8.148, 5.149], [10.365, 4.466, 8.737], [10.306, 2.457, 12.402], [6.758, 9.815, 5.518], [2.825, 8.132, 7.36], [5.764, 3.481, 9.603], [8.307, 6.558, 8.03], [2.994, 7.885, 5.752], [4.255, 7.986, 9.804], [2.511, 0.618, 10.114], [5.456, 2.335, 12.121], [8.932, 0.849, 6.569], [2.604, 10.115, 12.65], [9.318, 9.075, 5.251], [3.603, 5.219, 6.83], [0.397, 2.699, 6.821], [4.455, 2.186, 7.216], [5.073, 0.924, 6.379], [4.531, 4.287, 10.3], [0.673, 5.602, 11.015], [5.297, 2.321, 8.615], [10.45, 8.149, 7.359], [1.056, 3.74, 7.93], [5.303, 3.818, 12.793], [9.045, 8.014, 8.188], [8.076, 9.159, 7.61], [2.075, 5.757, 23.791], [7.124, 7.449, 18.173], [9.071, 5.757, 23.788], [8.969, 8.684, 18.299], [4.079, 10.052, 18.112], [3.947, 6.059, 19.73], [2.259, 7.207, 19.72], [7.265, 1.003, 19.678], [9.064, 2.948, 23.847], [2.07, 0.507, 23.797], [0.322, 1.799, 23.425], [0.326, 0.545, 21.842], [9.175, 3.447, 18.435], [9.078, 9.636, 22.328], [9.076, 0.508, 23.799], [0.321, 3.271, 22.039], [3.823, 7.047, 23.423], [5.252, 2.393, 16.256], [9.06, 7.214, 19.834], [5.572, 8.197, 23.85], [7.38, 6.016, 19.736], [5.568, 0.506, 23.784], [2.312, 8.581, 18.101], [7.331, 0.54, 21.841], [2.074, 4.384, 22.32], [4.999, 0.011, 15.292], [1.99, 9.939, 19.888], [5.969, 7.353, 15.427], [5.41, 3.5, 18.002], [5.521, 10.001, 20.266], [9.068, 4.382, 22.322], [7.309, 5.793, 21.841], [0.385, 6.246, 19.717], [3.752, 0.852, 19.754], [7.338, 2.531, 18.149], [5.566, 4.387, 22.324], [2.075, 2.949, 23.848], [4.186, 7.44, 17.976], [2.073, 8.199, 23.849], [2.107, 2.14, 15.411], [0.428, 4.851, 18.211], [3.521, 2.165, 18.06], [7.327, 8.517, 22.038], [9.081, 4.643, 20.192], [5.568, 5.755, 23.802], [9.152, 9.895, 20.173], [3.811, 0.538, 21.836], [2.272, 7.48, 16.43], [5.574, 9.628, 22.32], [5.566, 2.947, 23.848], [2.043, 4.759, 20.278], [3.824, 8.514, 22.03], [0.38, 7.832, 18.247], [3.818, 1.798, 23.417], [2.022, 3.484, 18.746], [3.82, 3.261, 22.023], [5.694, 4.683, 19.93], [7.322, 7.046, 23.425], [0.326, 8.517, 22.028], [0.327, 5.794, 21.836], [7.316, 3.267, 22.029], [0.251, 0.721, 19.702], [0.326, 7.051, 23.419], [2.075, 9.635, 22.322], [3.827, 5.79, 21.839], [5.639, 8.744, 18.717], [2.062, 2.003, 20.147], [9.091, 1.973, 19.889], [7.318, 1.801, 23.419], [9.078, 8.197, 23.851], [3.083, 4.976, 15.336], [5.652, 5.183, 16.794], [10.034, 10.422, 17.812], [8.874, 7.779, 16.445], [3.628, 4.672, 18.28], [2.019, 4.067, 14.066], [2.914, 4.57, 12.422], [8.932, 5.241, 15.309], [3.624, 0.971, 16.326], [0.25, 6.696, 15.947], [1.955, 10.311, 16.795], [0.408, 1.014, 16.27], [9.648, 2.857, 16.273], [5.965, 8.928, 13.844], [5.592, 7.258, 20.131], [10.328, 0.1, 14.6], [4.054, 6.666, 15.879], [1.351, 1.908, 12.301], [6.541, 1.42, 14.992], [10.329, 3.398, 13.812], [0.507, 2.202, 18.174], [7.221, 10.035, 18.267], [7.409, 6.299, 16.373], [1.905, 7.673, 12.135]]}, "structure_after_r2SCAN": {"cell_angstrom": [10.5, 10.5, 29.0], "elements": "Si Si O O O Si O Si Si O O Si O O Si O O O O O O Si O O Si Si Si Si O O O Si O O O O Si O Si O O O O O Si O O O Si O O Si O Si O O Si O O O Si O Si O O O O O Si O Si O O O O Hf O Hf O Hf O O Hf O Hf Hf O O Hf O O O Hf O Hf O Hf O O O Hf O Hf O Hf Hf O Hf O O O O O O O O O O O O Hf O O O O Hf Hf O O Hf O O O Hf Hf Hf O Hf O O Hf O O O O O O Zr O O Zr Ca O Zr O Ca O O Zr O Zr O O O Zr O", "tags": "0110110001000111101101101011110110011101111111001001001110100000110001002121111122221222211212122111112211122121112121212212121212222122211122111111111111111111111111", "positions_angstrom": [[5.265, 9.789, 6.205], [7.469, 5.835, 9.208], [9.73, 7.291, 12.228], [4.364, 3.748, 6.61], [8.558, 5.415, 10.355], [0.759, 6.722, 12.237], [2.082, 4.79, 7.26], [4.171, 7.804, 8.218], [0.012, 1.104, 6.932], [7.088, 8.206, 11.672], [4.382, 6.175, 7.938], [0.307, 8.926, 5.94], [2.952, 1.602, 7.415], [9.308, 1.528, 12.661], [8.722, 8.31, 11.425], [8.255, 5.595, 17.772], [5.722, 2.515, 19.466], [5.263, 8.869, 7.582], [9.991, 3.362, 11.042], [9.099, 9.621, 12.328], [6.665, 4.502, 8.73], [5.512, 7.642, 10.928], [1.805, 2.936, 9.136], [0.81, 10.486, 6.044], [3.233, 8.65, 12.647], [8.231, 9.89, 6.177], [9.279, 0.163, 13.538], [4.514, 4.872, 11.811], [6.291, 1.322, 13.045], [3.726, 8.114, 14.085], [0.596, 0.721, 8.43], [9.231, 4.008, 14.761], [1.017, 6.047, 13.707], [3.448, 6.298, 5.569], [4.139, 8.991, 5.279], [5.08, 6.358, 11.905], [2.693, 1.009, 11.666], [6.492, 2.625, 10.774], [2.056, 1.378, 8.748], [4.701, 8.824, 11.9], [9.156, 8.308, 9.835], [8.024, 10.584, 14.579], [6.425, 6.89, 9.756], [7.882, 3.286, 14.343], [10.045, 4.777, 10.278], [4.074, 1.813, 11.83], [1.498, 8.148, 5.149], [10.365, 4.466, 8.737], [10.451, 2.569, 12.327], [6.758, 9.815, 5.518], [2.825, 8.132, 7.36], [5.787, 3.478, 9.584], [8.307, 6.558, 8.03], [2.994, 7.885, 5.752], [4.259, 7.966, 9.799], [2.59, 0.635, 10.083], [5.578, 2.367, 12.087], [8.932, 0.849, 6.569], [2.664, 10.2, 12.612], [9.318, 9.075, 5.251], [3.603, 5.219, 6.83], [0.397, 2.699, 6.821], [4.455, 2.186, 7.216], [5.073, 0.924, 6.379], [4.583, 4.306, 10.29], [0.697, 5.676, 10.983], [5.297, 2.321, 8.615], [10.45, 8.149, 7.359], [1.056, 3.74, 7.93], [5.378, 3.843, 12.766], [9.045, 8.014, 8.188], [8.076, 9.159, 7.61], [2.357, 6.356, 23.563], [7.37, 7.97, 17.926], [9.352, 6.356, 23.559], [9.219, 9.177, 18.044], [4.324, 10.578, 17.927], [4.233, 6.613, 19.51], [2.535, 7.749, 19.534], [7.558, 1.524, 19.449], [9.346, 3.547, 23.619], [2.351, 1.106, 23.569], [0.603, 2.398, 23.197], [0.607, 1.144, 21.613], [9.438, 3.971, 18.21], [9.359, 10.235, 22.099], [9.357, 1.107, 23.57], [0.603, 3.87, 21.81], [4.104, 7.646, 23.195], [5.544, 2.74, 16.128], [9.304, 7.776, 19.612], [5.854, 8.796, 23.622], [7.645, 6.563, 19.503], [5.85, 1.106, 23.555], [2.574, 9.063, 17.901], [7.612, 1.139, 21.612], [2.355, 4.984, 22.091], [5.193, 0.351, 15.204], [2.26, 10.504, 19.698], [6.164, 7.778, 15.25], [5.658, 3.959, 17.796], [5.824, 10.561, 20.031], [9.35, 4.981, 22.093], [7.59, 6.392, 21.613], [0.638, 6.788, 19.501], [4.006, 1.407, 19.545], [7.612, 3.051, 17.946], [5.847, 4.986, 22.095], [2.357, 3.548, 23.62], [4.476, 7.956, 17.786], [2.354, 8.798, 23.621], [2.313, 2.508, 15.221], [0.692, 5.407, 17.94], [3.761, 2.699, 17.847], [7.609, 9.116, 21.81], [9.394, 5.22, 19.958], [5.85, 6.354, 23.573], [9.386, 10.477, 19.949], [4.092, 1.137, 21.608], [2.5, 7.825, 16.354], [5.855, 10.228, 22.092], [5.847, 3.546, 23.62], [2.29, 5.316, 20.039], [4.105, 9.113, 21.802], [0.638, 8.382, 18.087], [4.099, 2.397, 23.189], [2.282, 4.028, 18.517], [4.101, 3.86, 21.794], [5.966, 5.239, 19.722], [7.604, 7.646, 23.197], [0.607, 9.116, 21.8], [0.609, 6.394, 21.608], [7.597, 3.866, 21.8], [0.517, 1.263, 19.484], [0.607, 7.65, 23.191], [2.356, 10.234, 22.093], [4.109, 6.39, 21.611], [5.912, 9.282, 18.488], [2.33, 2.577, 19.939], [9.374, 2.535, 19.673], [7.6, 2.4, 23.191], [9.359, 8.796, 23.622], [3.229, 5.304, 15.28], [5.928, 5.592, 16.561], [10.262, 10.936, 17.612], [9.19, 8.165, 16.249], [3.909, 5.214, 18.068], [2.167, 4.336, 14.038], [3.007, 4.694, 12.345], [9.058, 5.579, 15.053], [3.865, 1.389, 16.186], [0.526, 6.958, 15.875], [2.18, 10.752, 16.628], [0.624, 1.431, 16.067], [9.829, 3.269, 16.089], [6.083, 9.324, 13.642], [5.877, 7.823, 19.921], [10.57, 0.292, 14.516], [4.278, 6.986, 15.774], [1.47, 1.998, 12.194], [6.81, 1.695, 14.924], [10.49, 3.606, 13.657], [0.788, 2.72, 17.946], [7.489, 10.572, 18.006], [7.654, 6.766, 16.124], [1.996, 7.771, 12.017]]}, "run_times": ["melt and quench of 2 cells with the learned potential PET-MAD, 64 runs (166 atoms): 1,982 to 6,646 s each on 4 vCPUs (AMD EPYC, Intel Xeon).", "r²SCAN relaxation, 126 runs (166 atoms): 110 to 870 s each on 16 vCPUs (AMD EPYC, Intel Xeon).", "HSE06 single point, 4 runs (166 atoms): 451 to 991 s each on 16 vCPUs (AMD EPYC, Intel Xeon)."]}